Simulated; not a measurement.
{"formula": "Sr2H3Br", "space_group": "P-3m1", "property": "spin–orbit splittings at the band edges", "method": {"name": "r²SCAN with spin–orbit coupling", "program": "dft", "known_error": "In our tests on 11 semiconductors with no atom heavier than tellurium, r²SCAN's split-off energies were typically 5% under the measured ones (in Carrier and Wei, arXiv:cond-mat/0403409), while its gaps are usually too narrow, and its spin splittings have had only one test against measurement (Sakano et al., arXiv:1205.3005)."}, "notes": ["The bands, and so the gap, were made self-consistent with spin–orbit coupling, with no atom moved.", "The crystal has an inversion, which with time reversal keeps every level twofold, so no band's spins are split.", "The remaining notes are on the crystal's structure and ground state.", "The gap in r²SCAN is typically 20 to 30% too narrow, by our tests."], "values": {"r²SCAN_gap_without_the_coupling_eV": 2.62, "r²SCAN_gap_with_the_coupling_eV": 2.62, "valence_top_at": "A", "conduction_bottom_at": "L", "valence_spin_splitting_meV": 0, "valence_spin_splitting_coefficient_α_eV_Å": 0, "conduction_spin_splitting_meV": 0, "conduction_spin_splitting_coefficient_α_eV_Å": 0}, "structure": {"cell": {"a": 4.164, "c": 7.223}, "sites": [["Sr", "2d", "1/3", "2/3", 0.1913], ["H", "1a", 0, 0, 0], ["H", "2d", "1/3", "2/3", 0.8481], ["Br", "1b", 0, 0, 0.5]], "relaxed_in": "r²SCAN", "starting_structure": "a calculated one, made by putting other elements into a structure from the Materials Project or the Crystallography Open Database and relaxing it with the learned potential PET-OMat"}, "ground_state": {"method": "r²SCAN", "program": "dft", "energy_above_hull_meV_per_atom": 5, "magnetic_order": "none"}, "notes_on_the_results": {"notes": ["Without the coupling, neither edge is a threefold level that lies clear of the other bands, so no split-off energy is given."]}, "run_times": {"this_property": ["r²SCAN+SOC single point with band energies (6 atoms, 144 k-points, with a search for the band edges over many further k-points): 8 s on 16 vCPUs (AMD EPYC)."]}}